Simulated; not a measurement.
{"formula": "FeSe2", "space_group": "Cmce", "property": "band gap", "method": {"name": "HSE06, without phonons or spin–orbit coupling", "program": "dft", "known_error": "In our tests HSE06 left no gap in two magnets that are measured to have one of about 1 eV or more."}, "notes": ["The calculation keeps the crystal's symmetry, so it could miss a gap that needs orbitals or charges to order, or atoms to pair.", "The remaining notes are on the crystal's structure and ground state.", "Without a U, r²SCAN+rVV10 can turn an insulating sulfide or selenide with moments into a metal, as r²SCAN did GaV₄S₈ in our tests, though most such metals had no gap in HSE06 either.", "r²SCAN+rVV10 can give a metal moments that are too large, or that the real one lacks, and can choose the wrong order."], "caution": "The crystal's structure or ground state is in some doubt; see the notes after the results.", "values": {"band_gap_eV": 0.0}, "measured": ["Measured on FeSe2 (Pnnm): band gap 0.9 eV.", "Measured on FeSe2 (orthorhombic, Pnnm): band gap 1.0 eV."], "structure": {"cell": {"a": 3.544, "b": 5.817, "c": 11.546}, "sites": [["Fe", "4a", 0, 0, 0], ["Se", "8f", 0, 0.1602, 0.3814]], "relaxed_in": "r²SCAN+rVV10", "starting_structure": "a calculated one from the Alexandria database"}, "ground_state": {"method": "r²SCAN+rVV10", "program": "dft", "energy_above_hull_meV_per_atom": 100, "band_gap_eV": 0.0, "magnetic_order": "antiferromagnetic", "kind_of_order_is_decided_in_this_method": false}, "notes_on_the_results": {"notes": ["The remaining notes are on the crystal's structure and ground state.", "The crystal's relaxation began in space group Pnma with 12 atoms in the primitive cell, and ended within 0.03 Å of the higher symmetry of space group Cmce.", "The crystal lies 100 meV per atom above another structure of this formula, a measured one (COD 9017436) in space group Pnnm.", "The magnetic order is undecided, since the lowest states are too close to rank with confidence.", "In its magnetic order, a distortion strains the crystal by up to 0.3% and shifts atoms by up to 0.02 Å, which is averaged out in the structure that is given."]}, "run_times": {"this_property": ["HSE06 single point with band energies, 2 runs (24 atoms, 32 k-points, bands at 13 k-points, spin-polarised): 2.5 to 4.8 min each on 32 vCPUs.", "PBEsol+U single point, 6 runs (24 atoms, 8 k-points, spin-polarised): 19 to 28 s each on 4 vCPUs (AMD EPYC), summing to 2.3 min.", "PBEsol+U search for the lowest filling of the orbitals (24 atoms, 8 k-points, spin-polarised, light settings): 2.5 min on 16 vCPUs (AMD EPYC).", "Together these used 4.7 vCPU-hours."]}}